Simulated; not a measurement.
{"formula": "Ta3NbSe2", "space_group": "P4mm", "property": "optical response and colour of a metal", "method": {"name": "r²SCAN+rVV10", "program": "dft", "known_error": "In our tests on 21 metals, its reflectance near 633 nm missed the measured one by 4 percentage points in the median, but by 19 to 28 in copper, TiN and AuAl₂, and in an earlier test by 38 in VN."}, "notes": ["The spectrum is that of independent particles, without local fields or spin–orbit coupling. The free electrons' damping isn't calculated, but taken as 0.1 eV. The transitions between bands are smeared by 0.1 eV, and their lifetimes, which would smooth peaks and dips, are left out.", "A reflectance is a flat surface's at normal incidence, and the colour is that of its mirror reflection in daylight. They and ε are means over polarisations. The film is free-standing and has that mean ε, and the sunlight is AM1.5G. The sphere is far smaller than the wavelength, and a value for a range is a mean over photon energy. The dip is the lowest clear local minimum from 390 to 750 nm, and its place is only rough.", "Local fields would change ε most for light polarised perpendicular to its layers.", "The lowest plasmon is taken as the first energy at which ε₁ rises through zero with an ε₂ under 2, or under 5 if that zero is sharp. The strongest peak of energy loss can lie far higher. Over 8 eV ε₁ often grazes zero, so the plasmon can be many eV wide, and another zero could have counted. Its energy hasn't been tested against measurement."], "structure": {"cell": {"a": 3.372, "c": 9.945}, "sites": [["Ta", "1a", 0, 0, 0], ["Ta", "1a", 0, 0, 0.3169], ["Ta", "1b", 0.5, 0.5, 0.1536], ["Nb", "1b", 0.5, 0.5, 0.8326], ["Se", "1a", 0, 0, 0.7157], ["Se", "1b", 0.5, 0.5, 0.4388]], "relaxed_in": "r²SCAN+rVV10", "starting_structure": "a calculated one, made by putting other elements into a structure from the Materials Project or the Crystallography Open Database and relaxing it with the learned potential PET-OMat"}, "values": {"unscreened_plasma_energy_of_free_electrons_eV": 2.87, "least_unscreened_plasma_energy_over_polarisations_eV": 2.09, "polarisation_of_plasmon_and_onset": "across c", "lowest_plasmon_eV": 21.73, "interband_onset_eV": null, "reflectance_percent": {"450 nm": 41, "550 nm": 47, "633 nm": 53, "650 nm": 55}, "permittivity_at_633_nm": {"ε1": -1.9, "ε2": 16}, "dip_in_reflectance": {"wavelength_nm": 430, "reflectance_percent": 40}, "interband_ε2": {"0.5 eV": 62, "0.75 eV": 33, "1 eV": 34, "1.25 eV": 46, "1.5 eV": 27, "2 eV": 15, "3 eV": 12, "5 eV": 10}, "plasmonic_quality_−ε1/ε2_at_633_nm": 0.12, "colour_CIELAB": {"L*": 74, "a*": 2, "b*": 7, "C*": 7}, "sunlight_absorbed_by_an_opaque_piece_percent": 45, "daylight_through_a_10_nm_film_percent": 30, "width_of_hyperbolic_range_eV": 0.0, "absorption_of_a_small_sphere_in_water_um2_per_um3": {"400 to 700 nm": 15, "700 to 1350 nm": 4.4}, "mean_interband_ε2_from_800_to_2500_nm": 38}, "ground_state": {"method": "r²SCAN+rVV10", "program": "dft", "energy_above_hull_meV_per_atom": 7, "magnetic_order": "none"}, "notes_on_the_results": {"notes": ["The free electrons' plasma energy is 2.87 eV (3.2 across c and 2.1 along c). The plasmon is given for light polarised across c, where the crystal conducts best. That polarisation's ε₁ first rises through zero at 0.88 eV, but with an ε₂ of 35 that is too damped to count as a plasmon. The lowest zero that is sharp, or has little loss, is the plasmon at 21.73 eV.", "Up to 8 eV, the mean ε₂ of the transitions between bands has local peaks of 47 at 1.2 eV, 14 at 4.3 eV and 13 at 5.4 eV. For light polarised across c, the ε₂ of the transitions between bands is already over 1 at 0.3 eV, the lowest energy that is looked at, so no onset is given. A clear window, in which it stays under 1 just above the plasmon, is looked for only where the plasmon lies under 5 eV.", "At 633 nm, by axis, ε is −4.9 + 16i across c and 4.2 + 16i along c. Depending on the polarisation, it reflects 57% across c and 46% along c, a contrast of 11 points.", "Between 0.5 and 5 eV, a small sphere of it in water absorbs with its most prominent peak at 4.84 eV, where its cross-section for each volume is 44 μm² per μm³ and ε is 1.3 + 9.2i for the polarisation that absorbs most. The sphere's plasmon needs ε₁ near −3.5 and a small ε₂.", "From 1.25 eV to 2.22 eV, ε₁ is negative for one polarisation and positive for another, and that is the widest of several such stretches. But to count as hyperbolic it has to be larger in size than ε₂ in both, and no such range is 0.05 eV wide. Within that stretch it comes nearest at 1.98 eV, where ε is −4.3 + 16i across c and 4.2 + 16i along c."]}, "run_times": {"this_property": ["r²SCAN+rVV10 single point with independent-particle optics (6 atoms, 486 k-points, 97 bands, k·p interpolation between the k-points): 62 s on 4 vCPUs (AMD EPYC)."]}}